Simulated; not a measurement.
{"formula": "Mg2IrSn", "space_group": "P6_3/mmc", "property": "optical response and colour of a metal", "method": {"name": "r²SCAN", "program": "dft", "known_error": "In our tests on 21 metals, its reflectance near 633 nm missed the measured one by 4 percentage points in the median, but by 19 to 28 in copper, TiN and AuAl₂, and in an earlier test by 38 in VN."}, "notes": ["The spectrum is that of independent particles, without local fields or spin–orbit coupling. The free electrons' damping isn't calculated, but taken as 0.1 eV. The transitions between bands are smeared by 0.1 eV, and their lifetimes, which would smooth peaks and dips, are left out.", "A reflectance is a flat surface's at normal incidence, and the colour is that of its mirror reflection in daylight. They and ε are means over polarisations. The film is free-standing and has that mean ε, and the sunlight is AM1.5G. The sphere is far smaller than the wavelength, and a value for a range is a mean over photon energy.", "The lowest plasmon is taken as the first energy at which ε₁ rises through zero with an ε₂ under 2, or under 5 if that zero is sharp. The strongest peak of energy loss can lie far higher. Over 8 eV ε₁ often grazes zero, so the plasmon can be many eV wide, and another zero could have counted. Its energy hasn't been tested against measurement."], "values": {"unscreened_plasma_energy_of_free_electrons_eV": 4.88, "least_unscreened_plasma_energy_over_polarisations_eV": 2.43, "polarisation_of_plasmon_and_onset": "across c", "lowest_plasmon_eV": 14.59, "interband_onset_eV": null, "reflectance_percent": {"450 nm": 40, "550 nm": 47, "633 nm": 52, "650 nm": 53}, "permittivity_at_633_nm": {"ε1": -0.51, "ε2": 14}, "interband_ε2": {"0.5 eV": 12, "0.75 eV": 16, "1 eV": 17, "1.25 eV": 11, "1.5 eV": 13, "2 eV": 14, "3 eV": 6.4, "5 eV": 8.4}, "plasmonic_quality_−ε1/ε2_at_633_nm": 0.04, "colour_CIELAB": {"L*": 75, "a*": 1, "b*": 8, "C*": 8}, "sunlight_absorbed_by_an_opaque_piece_percent": 49, "daylight_through_a_10_nm_film_percent": 36, "width_of_hyperbolic_range_eV": 0.01, "absorption_of_a_small_sphere_in_water_um2_per_um3": {"400 to 700 nm": 20, "700 to 1350 nm": 5.6}, "mean_interband_ε2_from_800_to_2500_nm": 14}, "structure": {"cell": {"a": 4.533, "c": 8.618}, "sites": [["Mg", "4f", "1/3", "2/3", 0.576], ["Ir", "2c", "1/3", "2/3", 0.25], ["Sn", "2b", 0, 0, 0.25]], "relaxed_in": "r²SCAN", "starting_structure": "a calculated one from the Open Quantum Materials Database"}, "ground_state": {"method": "r²SCAN", "program": "dft", "energy_above_hull_meV_per_atom": 0, "magnetic_order": "none"}, "notes_on_the_results": {"notes": ["The free electrons' plasma energy is 4.88 eV (5.7 across c and 2.4 along c). The plasmon is given for light polarised across c, where the crystal conducts best. That polarisation's ε₁ first rises through zero at 3.14 eV, but with an ε₂ of 6.9 that is too damped to count as a plasmon. The lowest zero that is sharp, or has little loss, is the plasmon at 14.59 eV.", "Up to 8 eV, the mean ε₂ of the transitions between bands has local peaks of 17 at 0.9 eV, 16 at 1.8 eV, 14 at 4.0 eV and 9.1 at 6.3 eV. For light polarised across c, the ε₂ of the transitions between bands is already over 1 at 0.3 eV, the lowest energy that is looked at, so no onset is given. A clear window, in which it stays under 1 just above the plasmon, is looked for only where the plasmon lies under 5 eV.", "At 633 nm, by axis, ε is −5.6 + 15i across c and 9.7 + 13i along c. Depending on the polarisation, it reflects 58% across c and 42% along c, a contrast of 16 points.", "Between 0.5 and 5 eV, a small sphere of it in water absorbs with its most prominent peak at 3.00 eV, where its cross-section for each volume is 30 μm² per μm³ and ε is −1.3 + 7.3i for the polarisation that absorbs most. By 5 eV that cross-section has risen further, to 59. The sphere's plasmon needs ε₁ near −3.5 and a small ε₂.", "From 0.66 eV to 3.13 eV, ε₁ is negative for one polarisation and positive for another, and that is the widest of several such stretches. But to count as hyperbolic it has to be larger in size than ε₂ in both, and no such range is 0.05 eV wide. Within that stretch it comes nearest at 0.84 eV, where ε is −29 + 28i across c and 5.5 + 5.4i along c."]}, "run_times": {"this_property": ["r²SCAN single point with independent-particle optics (8 atoms, 500 k-points, 55 empty bands): 18 min on 4 vCPUs (AMD EPYC)."]}}